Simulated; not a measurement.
{"formula": "Tl2Mn2TiSe4", "space_group": "C2/m", "property": "effective masses", "method": {"name": "r²SCAN without spin–orbit coupling or phonons, as the bare bands' conductivity masses, averaged over each edge's carriers at 300 K", "program": "The DFT code and BoltzTraP2 26.3.1", "known_error": "We have no test on magnets, whose masses depend strongly on the functional."}, "notes": ["A carrier's mass is the harmonic mean over directions.", "The distance to the next band is the least at one k-point, among the states within 0.1 eV of the edge.", "Spin–orbit coupling on its heavy atoms can change the masses markedly.", "The moments are held in their order, which a real crystal may have lost at 300 K. Another order, even of nearly the same energy, can halve or double a heavy mass.", "Values are capped at 50 mₑ. A heavier mass is only rough, and the interpolation's noise can make it far too light.", "The remaining notes are on the crystal's structure and ground state.", "r²SCAN can choose the wrong magnetic order, or give one to a crystal that really has none."], "caution": "Some of these results are doubtful; see the notes after them.", "values": {"electron_mass_mₑ": 1.9, "electron_masses_by_direction_mₑ": {"at 15° from c": 1.1, "along b": 2.9, "at 15° from the normal to the bc plane": 3.0}, "electron_density_of_states_mass_mₑ": 2.3, "effective_density_of_conduction_states_at_300_K_per_cm3": 8.8e+19, "distance_to_the_next_conduction_band_of_its_spin_eV": 0.11, "hole_mass_mₑ": 2.4, "hole_masses_by_direction_mₑ": {"along b": 0.9, "at 24° from [101]": 8.2, "at 10° from [10−1]": "over 50"}, "hole_density_of_states_mass_mₑ": 5.8, "effective_density_of_valence_states_at_300_K_per_cm3": 3.5e+20, "distance_to_the_next_valence_band_of_its_spin_eV": 0.12}, "structure": {"cell": {"a": 14.635, "b": 3.968, "c": 7.868, "beta": 106.37}, "sites": [["Tl", "4i", 0.1278, 0, 0.5493], ["Mn", "4i", 0.3299, 0, 0.0261], ["Ti", "2a", 0, 0, 0], ["Se", "4i", 0.1972, 0, 0.1773], ["Se", "4i", 0.4905, 0, 0.2312]], "relaxed_in": "r²SCAN", "starting_structure": "a calculated one from the Alexandria database"}, "ground_state": {"method": "r²SCAN", "program": "dft", "energy_above_hull_meV_per_atom": 31, "magnetic_order": "antiferromagnetic"}, "notes_on_the_results": {"notes": ["Holes: 0.90 mₑ along b, 8.15 at 24° from [101] and 140 at 10° from [10−1], with a harmonic mean of 2.43. Their density-of-states mass, with all bands and valleys, is 5.84 mₑ. At the edge's own wavevector, the next band of its spin lies 0.33 eV lower. Among the states within 0.1 eV of the edge, that vertical distance falls to about 0.12 eV.", "The gap of these bands, 0.49 eV, is well under HSE06's, 1.27, but HSE06 can overstate the gaps of such compounds, so either may be the nearer.", "The real crystal may be a metal, without these band edges.", "The magnetic cell is twice as large as the crystal's primitive cell. That folds the bands, so the next band can be the same one, brought from another wavevector.", "The remaining notes are on the crystal's structure and ground state.", "The ground state's band edges weren't searched for again with spin–orbit coupling, so its gap with that may be too wide.", "Without a U, the gap in r²SCAN of a compound with moments on an open d shell can be several times too narrow."]}, "run_times": {"this_property": ["r²SCAN single point with band energies, 6 runs (18 atoms, 96 k-points, spin-polarised): from 22 s (bands at 1 k-point) to 2.5 min (bands at 262 k-points) on 16 vCPUs (Intel Xeon), summing to 10 min.", "BoltzTraP2, band interpolation and Boltzmann transport (18 atoms, 12 bands, 552 irreducible k-points): 5 s on 4 vCPUs (Intel Xeon).", "Together these used 2.7 vCPU-hours."]}}